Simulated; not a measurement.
{"formula": "CrSbTe", "space_group": "P2_13", "property": "electronic permittivity and Born charges", "method": {"name": "HSE06 perturbation theory, with the ions held, on the structure from r²SCAN, in its magnetic order", "program": "dft", "known_error": "In our tests of HSE06 on 15 magnetic insulators, beside four in which it gave no value or didn't finish, the electronic permittivity was typically 6% from the measured one, and no crystal's mean error was much over 10%, except in two compounds of Eu, whose values were 20 and 51% too high."}, "notes": ["The indices and the reflectance, at normal incidence, hold well below the gap and above the vibrations, and the polarisability is by Clausius and Mossotti's relation.", "Tensors have x along a and y in the plane of a and b, and a Born tensor is that of the atom at its site's listed position, with a row for each direction of the field.", "The structure's stability wasn't tested in HSE06.", "The values leave out spin–orbit coupling.", "The remaining notes are on the crystal's structure and ground state.", "r²SCAN can choose the wrong magnetic order, or give one to a crystal that really has none."], "caution": "Some of these results are doubtful; see the notes after them.", "values": {"electronic_permittivity": 17.3, "refractive_index": 4.16, "principal_refractive_indices": [4.16, 4.16, 4.16], "birefringence": 0.0, "reflectance_below_the_gap": 0.375, "electronic_polarisability_Å3_per_formula_unit": 15.0, "electronic_permittivity_tensor": [[17.3, 0, 0], [0, 17.3, 0], [0, 0, 17.3]], "born_charges_e": [{"site": "Cr", "mean": 0.09, "tensor": [[0.09, -0.5, -0.44], [-0.44, 0.09, -0.5], [-0.5, -0.44, 0.09]]}, {"site": "Sb", "mean": 0.74, "tensor": [[0.74, 0.36, 0.59], [0.59, 0.74, 0.36], [0.36, 0.59, 0.74]]}, {"site": "Te", "mean": -0.83, "tensor": [[-0.83, 0.16, 0.58], [0.58, -0.83, 0.16], [0.16, 0.58, -0.83]]}]}, "structure": {"cell": {"a": 6.674}, "sites": [["Cr", "4a", 0.2494, 0.2494, 0.2494], ["Sb", "4a", 0.6262, 0.6262, 0.6262], ["Te", "4a", 0.8705, 0.8705, 0.8705]], "relaxed_in": "r²SCAN", "starting_structure": "a guess, made by putting other elements into a known structure and scaling its cell"}, "ground_state": {"method": "r²SCAN", "program": "dft", "energy_above_hull_meV_per_atom": 39, "magnetic_order": "ferromagnetic"}, "notes_on_the_results": {"notes": ["Those differ slightly, which adds to the error of any difference between the runs, and can by itself fail a check.", "The field's first k-mesh was too coarse, so HSE06's response is from a finer one.", "Where the gap without exact exchange is narrow or closed, as it is here, HSE06's electronic permittivity can be far off.", "The remaining notes are on the crystal's structure and ground state.", "Without a U, the gap in r²SCAN of a compound with moments on an open d shell can be several times too narrow."]}, "run_times": {"this_property": ["HSE06 single point (12 atoms, 32 k-points, spin-polarised): 67 s on 16 vCPUs (AMD EPYC).", "HSE06 DFPT permittivity and Born charges with their ground state (12 atoms, 32 k-points, spin-polarised): 12 min on 32 vCPUs (AMD EPYC).", "PBEsol+U single point, 13 runs (12 atoms, spin-polarised): from 8 s (32 k-points) to 56 s (432 k-points) on 4 vCPUs (AMD EPYC), summing to 4.2 min.", "PBEsol+U search for the lowest filling of the orbitals, 2 runs (12 atoms, 3×3×3 k-mesh, spin-polarised, light settings): 12 s to 3.2 min each on 4 vCPUs (AMD EPYC).", "PBEsol+U single point with band energies, 4 runs (12 atoms, 432 k-points, spin-polarised): from 21 s (bands at 19 k-points) to 51 s (bands at 164 k-points) on 16 vCPUs (AMD EPYC), summing to 2.0 min.", "PBEsol+U single point with band energies (12 atoms, 432 k-points, bands at 7 k-points, spin-polarised): 56 s on 4 vCPUs (AMD EPYC).", "HSE06 DFPT permittivity and Born charges with their ground state (12 atoms, 108 k-points, further k-points of its own for the field's response, spin-polarised): 18 min on 32 vCPUs (AMD EPYC).", "Together these used 18 vCPU-hours."]}}